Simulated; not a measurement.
{"formula": "KScSeS", "space_group": "R3m", "property": "phonon spectrum", "method": {"name": "harmonic phonons by finite displacements in r²SCAN", "program": "The DFT code for the forces and phonopy 4.13 for the interpolation, with our own scripts for the force constants and sums", "known_error": "In our tests of r²SCAN on insulators without moments, the highest optical frequency at Γ, without any longitudinal shift, was typically 1.3% from the measured one (91 crystals) and the entropy at 298 K 1.2% (62), with nine in ten within about 6 and 4%, but one soft polar mode was 30% too low."}, "notes": ["The force constants are from frozen waves at 8 distinct wavevectors, on a superlattice that is at least 15 Å across.", "The LO–TO splitting is from Born charges and ε∞ found by perturbation theory with r²SCAN.", "The optical frequencies at Γ are without the shift of the longitudinal modes.", "The sums over the modes are given whether or not the crystal survives to each temperature, and leave out anharmonicity and thermal expansion.", "An instability between the calculated wavevectors could be missed, as could a weak one to a uniform strain.", "The Debye temperature is that of a Debye spectrum with the same mean frequency, and can lie far from the usual one, which rests on the sound waves.", "The dispersion's lines are in the reciprocal axes of the conventional cell, and run from Γ up to the wave that doubles the primitive cell. A point with * is interpolated, which is least sure for the lowest branches, and can make a real mode imaginary. At ζ = 0 the longitudinal modes have their shift for that direction.", "Wavevectors q are in the reciprocal axes of the conventional cell.", "The remaining notes are on the crystal's structure and ground state.", "The gap in r²SCAN is typically 20 to 30% too narrow, by our tests."], "structure": {"cell": {"a": 3.908, "c": 22.232}, "sites": [["K", "3a", 0, 0, 0], ["Sc", "3a", 0, 0, 0.4939], ["Se", "3a", 0, 0, 0.2291], ["S", "3a", 0, 0, 0.7661]], "relaxed_in": "r²SCAN", "starting_structure": "a calculated one from the Open Quantum Materials Database"}, "values": {"has_imaginary_modes": false, "highest_frequency_cm-1": 342, "optical_frequencies_at_gamma_cm-1": [112, 112, 157, 157, 164, 209, 209, 232, 313], "highest_longitudinal_frequency_at_gamma_cm-1": 342, "frequencies_at_zone_boundary_cm-1": {"q = (0, 0, 3/2)": [52, 52, 89, 92, 92, 154, 162, 162, 210, 210, 248, 342], "q = (0, 1/2, 1)": [91, 97, 126, 131, 142, 158, 160, 186, 209, 220, 256, 291], "q = (1/2, 0, 1/2)": [95, 117, 119, 132, 137, 159, 162, 184, 208, 219, 257, 290]}, "dispersion_cm-1": {"(ζ, 0, 0)": {"ζ = 0": [0, 0, 0, 112, 112, 157, 164, 166, 209, 232, 313, 324], "ζ = 3/8*": [91, 105, 114, 126, 138, 154, 163, 193, 209, 221, 247, 303], "ζ = 3/4": [65, 68, 104, 116, 140, 156, 159, 197, 210, 218, 272, 296], "ζ = 9/8*": [57, 63, 82, 95, 112, 149, 161, 180, 209, 226, 272, 323], "ζ = 3/2": [91, 97, 126, 131, 142, 158, 160, 186, 209, 220, 256, 291]}, "(ζ, ζ, 0)": {"ζ = 0": [0, 0, 0, 112, 112, 157, 164, 166, 209, 232, 313, 324], "ζ = 1/6*": [71, 95, 114, 123, 131, 145, 164, 201, 209, 222, 263, 303], "ζ = 1/4": [96, 116, 121, 132, 147, 153, 176, 197, 211, 235, 245, 275], "ζ = 1/3*": [114, 117, 122, 134, 152, 155, 181, 199, 213, 243, 248, 252], "ζ = 1/2": [91, 97, 126, 131, 142, 158, 160, 186, 209, 220, 256, 291]}, "(0, 0, ζ)": {"ζ = 0": [0, 0, 0, 112, 112, 157, 157, 197, 209, 209, 234, 342], "ζ = 3/8*": [17, 17, 29, 110, 110, 158, 158, 191, 209, 209, 237, 342], "ζ = 3/4*": [33, 33, 56, 103, 103, 160, 160, 177, 209, 209, 243, 342], "ζ = 9/8*": [46, 46, 79, 96, 96, 161, 161, 161, 209, 209, 247, 342], "ζ = 3/2": [52, 52, 89, 92, 92, 154, 162, 162, 210, 210, 248, 342]}}, "density_of_states": {"bin_width_cm-1": 20, "percent_of_modes": [0, 0, 1, 4, 8, 12, 12, 14, 7, 8, 10, 7, 7, 3, 5, 2, 1, 0]}, "mean_frequency_cm-1": 171, "mean_frequency_by_element_cm-1": {"K": 129, "Sc": 196, "Se": 139, "S": 219}, "debye_temperature_of_the_mean_frequency_K": 327, "widest_gap_cm-1": 0, "zero_point_energy_meV_per_atom": 31.7, "vibrational_free_energy_meV_per_atom": {"50 K": 31, "100 K": 28, "200 K": 10, "298 K": -19, "600 K": -150, "1000 K": -383}, "vibrational_entropy_J_per_K_mol_atoms": {"50 K": 2.7, "100 K": 10.3, "200 K": 23.5, "298 K": 32.6, "600 K": 49.4, "1000 K": 62.0}, "isochoric_heat_capacity_J_per_K_mol_atoms": {"50 K": 6.5, "100 K": 15.5, "200 K": 21.8, "298 K": 23.4, "600 K": 24.6, "1000 K": 24.8}, "isochoric_specific_heat_at_298_K_J_per_g_K": 0.48, "mean_on_site_force_constant_N_per_m": {"K": 41, "Sc": 114, "Se": 100, "S": 96}, "rms_displacement_along_one_axis_at_298_K_Å": {"K": 0.12, "Sc": 0.091, "Se": 0.089, "S": 0.09}, "rms_displacement_along_one_axis_at_0_K_Å": {"K": 0.06, "Sc": 0.048, "Se": 0.042, "S": 0.052}, "rms_displacement_by_axis_at_298_K_Å": {"K": {"c": 0.112, "perpendicular to c": 0.125}, "Sc": {"c": 0.096, "perpendicular to c": 0.089}, "Se": {"c": 0.089, "perpendicular to c": 0.089}, "S": {"c": 0.092, "perpendicular to c": 0.09}}}, "ground_state": {"method": "r²SCAN", "program": "dft", "energy_above_hull_meV_per_atom": 6, "magnetic_order": "none"}, "notes_on_the_results": {"notes": ["The zone's boundary is listed only where a wave doubles the cell. The softest mode there has 51% of its kinetic energy on Se, 32% on Sc and 16% on S, and moves the atoms mostly perpendicular to c.", "The spectrum has no gap wider than 6 cm⁻¹."]}, "run_times": {"this_property": ["r²SCAN single point, 29 runs: from 13 s (4 atoms, 256 k-points) to 48 s (8 atoms, 128 k-points) on 4 vCPUs (Intel Xeon), summing to 18 min.", "r²SCAN single point, 28 runs (16 atoms, 64 k-points): 9 to 33 s each on 16 vCPUs, summing to 8.8 min.", "r²SCAN DFPT permittivity and Born charges with their ground state (4 atoms, 196 k-points, 784-point k-mesh for the density and further k-points of its own for the field's response): 81 s on 4 vCPUs (Intel Xeon).", "phonopy, phonon spectrum and thermal properties from given force constants (4 atoms): 2 s on 4 vCPUs (AMD EPYC).", "phonopy, phonon density of states from given force constants (4 atoms): 1 s on 4 vCPUs (AMD EPYC).", "phonopy, phonon dispersion from given force constants (4 atoms): 2 s on 4 vCPUs (AMD EPYC).", "Together these used 3.6 vCPU-hours."]}}